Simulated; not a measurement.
{"formula": "NaGaO2", "space_group": "Pna2_1", "property": "second-order optical susceptibility", "method": {"name": "r²SCAN perturbation theory to third order, for the electrons at low frequency with the ions held", "program": "The DFT code for the response for the crystal's structure, with our own scripts for the figures over directions", "known_error": "In our tests on 17 crystals with gaps over 1.5 eV in r²SCAN, a main entry was typically 15% from the one measured with infrared light and at worst 3 times it, in NaNO₂, and small entries were far rougher."}, "notes": ["The response has local fields but no excitons, and keeps r²SCAN's own gap, which is about 3.6 eV on its k-mesh, though a mesh can miss the band edges.", "d is half of χ⁽²⁾, in Voigt's notation with x, y and z along a, b and c. Symmetry, and Kleinman's at low frequency, gives the entries that aren't listed, and all change sign in the inverted crystal.", "A powder's d is Kurtz and Perry's root mean square over orientations, which ignores phase matching. The largest d is a size, without its sign.", "Miller's ratio is the powder's d over the cube of the mean linear susceptibility.", "A direction in square brackets is a lattice vector's.", "The remaining notes are on the crystal's structure and ground state.", "The gap in r²SCAN is typically 20 to 30% too narrow, by our tests."], "structure": {"cell": {"a": 5.516, "b": 7.189, "c": 5.284}, "sites": [["Na", "4a", 0.0673, 0.1225, 0], ["Ga", "4a", 0.0639, 0.6262, 0.0159], ["O", "4a", 0.0398, 0.5888, 0.3617], ["O", "4a", 0.1124, 0.1632, 0.4353]], "relaxed_in": "r²SCAN", "starting_structure": "a measured one from the Crystallography Open Database"}, "values": {"powder_d_pm_per_V": 0.19, "largest_d_with_pump_and_harmonic_polarised_alike_pm_per_V": 0.27, "light_polarised_for_that_d": "along [101]", "d_pm_per_V": {"d31": -0.2, "d33": -0.16, "d32": -0.11}, "refractive_indices_for_light_polarised": {"along a": 1.716, "along b": 1.693, "along c": 1.706}, "miller_ratio_pm_per_V": 0.027}, "ground_state": {"method": "r²SCAN", "program": "dft", "energy_above_hull_meV_per_atom": 0, "magnetic_order": "none"}, "notes_on_the_results": {"notes": ["The structure was relaxed with older ones."]}, "run_times": {"this_property": ["r²SCAN DFPT Raman tensors and χ⁽²⁾ with their ground state (16 atoms, 3×3×3 k-mesh, further k-points of its own for the field's response): 1.7 min on 16 vCPUs (Intel Xeon)."]}}